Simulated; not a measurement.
{"material": "amorphous Ge₀.₆Zr₀.₄O₂ on monolayer WS₂", "family": "amorphous insulators on monolayer channels", "design": {"channel": "WS2", "host": "Ge", "guest": "Zr", "share": 0.4, "nitrogen": 0}, "what": "one cell of amorphous Ge₀.₆Zr₀.₄O₂", "formula": "Zr14Ge21O70", "method": "Quenched from the melt with the learned potential PET-MAD, which also gave the vibrations, and relaxed with its cell in r²SCAN (our DFT code). The gap with vibrations is from one snapshot, so its difference from the gap at rest is noisy. A gap is at Γ. It passes over one filled level for every 20 anions, and up to as many empty ones that are spread over fewer than ten atoms. The optical permittivity is from r²SCAN in VASP.", "check_against_measurements": {"summary": "This method failed its check, against 20 barriers for holes by photoemission on MoS₂ and WS₂ of one or more layers. A change of insulator was 1.31 eV off (root mean square), where 0.5 was allowed and predicting no change gives 1.28. The values were 1.0 eV off, and the worst, one each of TiO₂ and ZnO, 2.5 eV. Three changes of channel on silica were 0.95 eV off, against 0.57. Six conduction edges by internal photoemission were from 0.4 eV too low to 1.4 eV too high. These figures are from before hydrogen was tethered to the anions in the melt. The channel's gap, which the barrier for electrons subtracts, is unchecked, as are the density, the permittivity and the bonds.", "properties": {}}, "caveats": ["By our own rule, a cell is partly crystallised if its cations' strongest Bragg peak is over half a perfect crystal's. Glassy ones have 0.15 to 0.4 of it, and some lie between.", "The hybrid's gaps of these glasses can miss those of real films by about 2 eV either way. Silica's is 9.9 eV against a measured 8.9 (Afanas'ev and Stesmans, 2000)."], "quench_ps": 13.8, "partly_crystallised": false, "density_g_cm3": 4.164, "optical_permittivity_zz": 3.268, "gap_ev": {"r2scan": 4.15, "hse06": 5.299, "dielectric_dependent_pbe0": 6.624, "dielectric_dependent_pbe0_with_vibrations": 6.306}, "cations": {"Ge": {"anions_around": 4.143, "median_bond_angstrom": 1.751}, "Zr": {"anions_around": 5.786, "median_bond_angstrom": 2.108}}, "largest_force_left_ev_angstrom": 0.034, "structure_from_learned_potential": {"lattice_angstrom": [[11.64, 0.0, 0.0], [0.0, 11.64, 0.0], [0.0, 0.0, 11.64]], "sites_fractional": [["O", 0.8545, 0.7622, 0.1693], ["Ge", 0.2247, 0.4573, 0.2741], ["Zr", 0.4202, 0.9717, 0.1869], ["O", 0.6783, 0.5847, 0.3178], ["Ge", 0.8425, 0.7328, 0.6294], ["Ge", 0.9598, 0.3973, 0.9321], ["O", 0.2062, 0.199, 0.9769], ["O", 0.5911, 0.9392, 0.5777], ["O", 0.0191, 0.9349, 0.1641], ["O", 0.3938, 0.4775, 0.5053], ["O", 0.6866, 0.4266, 0.7865], ["O", 0.8822, 0.6462, 0.9641], ["O", 0.9752, 0.2717, 0.8506], ["Zr", 0.3377, 0.2576, 0.8426], ["O", 0.7073, 0.1318, 0.3564], ["Zr", 0.9106, 0.8621, 0.2976], ["Ge", 0.4797, 0.901, 0.6724], ["Zr", 0.0725, 0.117, 0.8878], ["Ge", 0.4349, 0.5306, 0.7744], ["Ge", 0.2643, 0.0869, 0.631], ["O", 0.7782, 0.7501, 0.7639], ["O", 0.2165, 0.385, 0.4077], ["O", 0.69, 0.8048, 0.9769], ["O", 0.8504, 0.1325, 0.5665], ["O", 0.8878, 0.3721, 0.66], ["Ge", 0.6045, 0.1592, 0.8809], ["Zr", 0.8621, 0.2143, 0.7187], ["O", 0.3672, 0.3429, 0.9904], ["O", 0.5079, 0.6673, 0.1665], ["Zr", 0.5686, 0.2388, 0.185], ["O", 0.581, 0.0637, 0.1812], ["O", 0.5241, 0.8618, 0.8092], ["O", 0.7542, 0.2231, 0.131], ["O", 0.3836, 0.3894, 0.7516], ["O", 0.0205, 0.3757, 0.0663], ["Zr", 0.8222, 0.5319, 0.4009], ["O", 0.9411, 0.0132, 0.3985], ["Ge", 0.608, 0.5597, 0.1904], ["Zr", 0.8786, 0.3522, 0.1656], ["O", 0.1397, 0.7776, 0.0773], ["O", 0.3522, 0.9766, 0.6814], ["O", 0.8179, 0.4065, 0.9914], ["O", 0.4593, 0.6905, 0.4037], ["Zr", 0.4371, 0.3172, 0.4889], ["Ge", 0.1757, 0.8542, 0.2063], ["O", 0.7291, 0.718, 0.5323], ["O", 0.0192, 0.2543, 0.4706], ["O", 0.0918, 0.8006, 0.3233], ["O", 0.9295, 0.8501, 0.5987], ["Ge", 0.5779, 0.8989, 0.943], ["O", 0.832, 0.3587, 0.3411], ["O", 0.5065, 0.5362, 0.905], ["O", 0.6951, 0.5879, 0.0679], ["O", 0.7385, 0.4873, 0.5382], ["O", 0.4657, 0.1486, 0.8264], ["Ge", 0.8178, 0.7712, 0.9053], ["O", 0.5757, 0.3243, 0.5861], ["Ge", 0.0432, 0.8812, 0.0206], ["Zr", 0.871, 0.187, 0.398], ["O", 0.7986, 0.9859, 0.1926], ["O", 0.6466, 0.0327, 0.9478], ["O", 0.9357, 0.6134, 0.6301], ["Ge", 0.2916, 0.2587, 0.0883], ["O", 0.357, 0.5252, 0.2569], ["O", 0.1278, 0.5711, 0.256], ["O", 0.3986, 0.1638, 0.1436], ["O", 0.9265, 0.6907, 0.3869], ["O", 0.34, 0.191, 0.5558], ["O", 0.7125, 0.1838, 0.7835], ["O", 0.5927, 0.2727, 0.9808], ["Ge", 0.8378, 0.6315, 0.1065], ["Zr", 0.594, 0.8069, 0.4652], ["Ge", 0.0763, 0.6463, 0.3814], ["O", 0.7367, 0.8792, 0.3668], ["O", 0.979, 0.0797, 0.7392], ["O", 0.1296, 0.9673, 0.9355], ["O", 0.3264, 0.6186, 0.7232], ["O", 0.4672, 0.8992, 0.0439], ["O", 0.1121, 0.4341, 0.6271], ["O", 0.943, 0.1908, 0.2287], ["O", 0.9368, 0.1011, 0.0026], ["O", 0.1956, 0.6527, 0.4758], ["O", 0.2479, 0.987, 0.2012], ["Ge", 0.0874, 0.3838, 0.4859], ["Ge", 0.6408, 0.4473, 0.6432], ["Ge", 0.8601, 0.1067, 0.1279], ["Zr", 0.9817, 0.0067, 0.5725], ["O", 0.0054, 0.4999, 0.4296], ["O", 0.9277, 0.8699, 0.9249], ["O", 0.2123, 0.1577, 0.7582], ["O", 0.8772, 0.5258, 0.2049], ["O", 0.1497, 0.023, 0.5625], ["O", 0.5295, 0.9211, 0.3264], ["Ge", 0.9827, 0.4838, 0.6899], ["Ge", 0.3981, 0.6701, 0.268], ["O", 0.4984, 0.2828, 0.3311], ["O", 0.215, 0.3349, 0.1893], ["Ge", 0.6696, 0.9992, 0.2934], ["O", 0.0069, 0.5034, 0.8373], ["Zr", 0.35, 0.6327, 0.5516], ["Zr", 0.6416, 0.4399, 0.9514], ["O", 0.4534, 0.7765, 0.5901], ["O", 0.5391, 0.5587, 0.6645], ["O", 0.5916, 0.4165, 0.1454], ["O", 0.3228, 0.795, 0.2349]]}, "structure_after_r2scan": {"lattice_angstrom": [[11.336, 0.067, 0.077], [0.067, 11.72, -0.038], [0.077, -0.038, 11.773]], "sites_fractional": [["O", 0.8462, 0.7552, 0.1745], ["Ge", 0.2341, 0.4606, 0.2747], ["Zr", 0.4175, 0.9748, 0.1937], ["O", 0.6722, 0.5624, 0.3136], ["Ge", 0.8441, 0.7288, 0.6309], ["Ge", 0.9615, 0.392, 0.9278], ["O", 0.1975, 0.2008, 0.9731], ["O", 0.5917, 0.9433, 0.5879], ["O", 0.017, 0.9281, 0.1603], ["O", 0.3964, 0.4852, 0.5084], ["O", 0.6838, 0.4215, 0.7821], ["O", 0.8884, 0.6437, 0.9669], ["O", 0.9711, 0.2657, 0.848], ["Zr", 0.3308, 0.2639, 0.8385], ["O", 0.7143, 0.1287, 0.3668], ["Zr", 0.9064, 0.858, 0.2968], ["Ge", 0.4769, 0.9051, 0.6815], ["Zr", 0.0685, 0.1103, 0.8842], ["Ge", 0.4324, 0.5354, 0.7766], ["Ge", 0.2635, 0.0944, 0.6298], ["O", 0.7812, 0.7434, 0.7672], ["O", 0.2297, 0.384, 0.4048], ["O", 0.6918, 0.8055, 0.978], ["O", 0.8577, 0.1338, 0.5623], ["O", 0.8917, 0.3713, 0.6587], ["Ge", 0.6013, 0.1575, 0.8785], ["Zr", 0.8612, 0.2138, 0.7136], ["O", 0.3594, 0.3465, 0.986], ["O", 0.5131, 0.6765, 0.1733], ["Zr", 0.5581, 0.2428, 0.1752], ["O", 0.576, 0.0703, 0.193], ["O", 0.5167, 0.8637, 0.817], ["O", 0.7501, 0.2222, 0.1332], ["O", 0.3861, 0.3939, 0.7531], ["O", 0.0255, 0.3685, 0.0588], ["Zr", 0.8223, 0.5225, 0.3941], ["O", 0.9463, 0.0082, 0.3975], ["Ge", 0.6008, 0.5551, 0.1859], ["Zr", 0.8826, 0.3468, 0.1612], ["O", 0.1511, 0.777, 0.0775], ["O", 0.3503, 0.9871, 0.6879], ["O", 0.8174, 0.403, 0.9894], ["O", 0.4607, 0.6968, 0.4111], ["Zr", 0.4338, 0.3245, 0.4829], ["Ge", 0.1734, 0.8551, 0.2076], ["O", 0.7243, 0.7222, 0.5401], ["O", 0.0302, 0.2533, 0.4655], ["O", 0.0878, 0.7982, 0.3223], ["O", 0.9318, 0.8449, 0.5983], ["Ge", 0.5762, 0.8996, 0.9474], ["O", 0.8399, 0.3536, 0.3362], ["O", 0.5039, 0.5414, 0.9058], ["O", 0.6942, 0.583, 0.0664], ["O", 0.7437, 0.4919, 0.5384], ["O", 0.4591, 0.1506, 0.8264], ["Ge", 0.822, 0.7663, 0.906], ["O", 0.5763, 0.3299, 0.5777], ["Ge", 0.0514, 0.8769, 0.0177], ["Zr", 0.8811, 0.1824, 0.3941], ["O", 0.7941, 0.9847, 0.1952], ["O", 0.6425, 0.0341, 0.9501], ["O", 0.9447, 0.6133, 0.6337], ["Ge", 0.2822, 0.2617, 0.082], ["O", 0.369, 0.53, 0.2615], ["O", 0.1356, 0.5749, 0.2589], ["O", 0.3915, 0.167, 0.1361], ["O", 0.9212, 0.685, 0.3877], ["O", 0.338, 0.1989, 0.5552], ["O", 0.7085, 0.176, 0.7767], ["O", 0.5928, 0.2719, 0.9757], ["Ge", 0.8384, 0.627, 0.1066], ["Zr", 0.5919, 0.8147, 0.4737], ["Ge", 0.0756, 0.6457, 0.3834], ["O", 0.736, 0.8809, 0.3719], ["O", 0.9762, 0.0744, 0.7366], ["O", 0.1372, 0.9664, 0.9358], ["O", 0.3195, 0.6212, 0.7265], ["O", 0.4669, 0.9008, 0.0525], ["O", 0.1215, 0.432, 0.6229], ["O", 0.9468, 0.1843, 0.222], ["O", 0.9304, 0.0958, 0.9998], ["O", 0.193, 0.6566, 0.4787], ["O", 0.2419, 0.9895, 0.2059], ["Ge", 0.0958, 0.3823, 0.4837], ["Ge", 0.6403, 0.4496, 0.6402], ["Ge", 0.8566, 0.1027, 0.1272], ["Zr", 0.9825, 0.0008, 0.5707], ["O", 0.0106, 0.4965, 0.4281], ["O", 0.9351, 0.8634, 0.9225], ["O", 0.2048, 0.1641, 0.7548], ["O", 0.883, 0.5198, 0.1992], ["O", 0.1537, 0.0242, 0.5587], ["O", 0.5252, 0.9282, 0.3358], ["Ge", 0.9882, 0.4816, 0.6881], ["Ge", 0.4018, 0.6768, 0.2765], ["O", 0.4958, 0.2897, 0.3245], ["O", 0.2148, 0.3423, 0.1882], ["Ge", 0.6671, 0.0034, 0.3014], ["O", 0.0147, 0.4949, 0.8346], ["Zr", 0.3484, 0.6378, 0.5579], ["Zr", 0.6389, 0.4387, 0.9464], ["O", 0.4466, 0.7844, 0.5973], ["O", 0.54, 0.564, 0.6672], ["O", 0.5767, 0.4174, 0.1335], ["O", 0.3229, 0.7999, 0.2443]]}, "run_times": ["r²SCAN and HSE06 on the channel in our DFT code, 2 runs (3 to 12 atoms): 22 to 28 s each on 16 vCPUs (AMD EPYC, Intel Xeon).", "melt, quench and vibrations of the glass with PET-MAD, 6 runs (105 atoms): 1,312 to 3,438 s each on 4 vCPUs (AMD EPYC, Intel Xeon).", "r²SCAN relaxation of the glass in our DFT code, 6 runs (105 atoms): 125 to 722 s each on 16 vCPUs (AMD EPYC, Intel Xeon).", "levels of the glass in our DFT code, once with HSE06 and twice with dielectric-dependent PBE0, 6 runs (105 atoms): 249 to 643 s each on 16 vCPUs (AMD EPYC, Intel Xeon).", "melt and quench of the film with PET-MAD, 16 runs (132 atoms): 806 to 3,617 s each on 4 vCPUs (AMD EPYC, Intel Xeon).", "relaxation of the sheet on the film with PET-MAD and D3, 16 runs (168 atoms): 382 to 946 s each on 4 vCPUs (AMD EPYC, Intel Xeon).", "r²SCAN+rVV10 relaxation of the stack in our DFT code, 16 runs (168 atoms): 64 to 128 s each on 16 vCPUs (AMD EPYC, Intel Xeon)."]}